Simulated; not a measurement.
{"case": "Sb in place of Si at the interface of CoSi₂(110) on Si(110)", "method": "The results below are calculated by density functional theory, and not measured. Each follows the name of its functional. The learned potential PET-MAD relaxed 172 starting structures. From its lowest and displacements of the best, r²SCAN in our DFT code (PAW, 500 eV, Gaussian smearing of 0.1 eV) relaxed 19 to 0.02 eV/Å on a shifted 3×3 k-mesh, and gave the listed sites' values on 6×5. The slab has a dipole correction. Its two ends are held, at the distance that PET-MAD's relaxation or else the clean cell gave, unless r²SCAN's stress across it was over 0.3 GPa and so reset that. HSE06, also in our DFT code, ran on the whole cell at r²SCAN's structures. Its value is its difference from r²SCAN on 4×3, added to r²SCAN's. Taking that on 3×3 instead moves the energies and shifts that are given by up to 0.02 eV. For 5 of HSE06's sites our DFT code warned that a state with a gap or unpaired electrons might lie lower, which wasn't pursued. Band edges are the bulk crystal's in the same functional, placed in the cell by the potential at its atoms. For the lower density, only each region's lowest site, and any undistorted rival of a distorted one, were relaxed again by r²SCAN in a wider cell, with spin where they had it and values on 3×3. The meshes leave a change of under about 0.03 eV between the densities unresolved. A site has spin only where a moment is given. Nothing has spin–orbit coupling.", "check_against_measurements": "This method failed its check against measurements: r²SCAN missed 14 segregation and partition energies at silicides and germanides by 0.46 eV (root mean square), against 0.28 eV for guessing zero, though nearly all of those rest on one study each and about half weren't at equilibrium. Its shifts at the lowest site missed 22 measured changes in the effective barrier, mostly at unknown densities of dopant, by 0.26 eV, against 0.29 eV for guessing no change, and had the right sign for only 11 of the 15 that were 0.1 eV or more. No measurement tested the segregation energy from the semiconductor's interior, which site is lowest, the barriers themselves, or any value in HSE06 or at the lower density.", "numerical_checks": "In 24 cases at contacts, r²SCAN single points in VASP came within 0.08 eV of our DFT code's for one segregation energy each and any shift, and a finer k-mesh moved those by up to 0.04 eV. A longer search found no lower site for that energy but for a form of Se in Si that only a dense sheet can take. A slab thinner by a fifth moved four dopants' energies at one contact by up to 0.07 eV from the semiconductor's interior and 0.13 eV from the metal's.", "limits": "This is one ordered interface at 0 K, with one dopant atom in each cell. It has no steps, dislocations, vacancies, clusters or second phases, which can dominate a real sample, and nothing tests whether so much of the dopant would dissolve.", "interface": "Calculated figures here are r²SCAN's, unless another method is named. CoSi₂ (fluorite type, space group Fm-3m, with a = 5.32 Å before straining) is laid with its (110) face on Si(110), and its [0 0 1] direction along the semiconductor's [0 0 1]. The semiconductor has r²SCAN's own lattice, and the contact is strained to fit it, by +2.4% both along that direction and across it. That leaves it under a mean tension of 4.4 GPa, which a relaxed film lacks. That stress lowers a dopant's energy inside the contact by about 0.14 eV for each 5 Å³ that it adds, and does the opposite for one that shrinks the crystal. The Si ends in a plane of 6 Si. The next plane has 6 Si and 3 Co, and the one over it 6 Si and 3 Co. The bonds from the semiconductor to the contact, up to 1.2 times the sum of the covalent radii, are 3 Si–Si of 2.34 Å and 3 Si–Co of 2.32 Å. The slab has 29 Å of the semiconductor under 15 Å of the contact. The contact's far face is held on the strained crystal's sites, and is bare. Hydrogen closes every bond of the semiconductor's far face. The learned potential PET-MAD searched over where each crystal ends and how the two lie, with single atoms of Co and Si added or removed, and r²SCAN relaxed 7 of its lowest structures. The lowest of those was taken. Short anneals with that potential then found no lower arrangement of the same atoms. The search may have missed a lower structure, and kept only abrupt ones, so any mixing or further reaction of the two crystals is left out. The structure wasn't compared with a measured one.", "definitions": "The segregation energy is that of the cell with Sb on the lowest site found at the interface, less that with it on the lowest found in one side's interior, both in place of Si. It is negative where the dopant prefers the interface, which reaches from about 5.1 Å under the boundary to 3.7 Å over it. The boundary is the height at which Si, below, meets CoSi₂. The energies in sites count from that lowest site at the interface. Every cell is neutral and has one dopant, so in an interior too the dopants form a sheet. Its carriers can pass to the other side, 1 to 2 nm away, so that reference isn't a bulk crystal's at a set Fermi level. The shift is the doped cell's barrier for electrons less the clean cell's, from the electrostatic potential at the deep atoms of each side, so that it includes any band bending in the first 1 to 2 nm. The barrier for holes changes by as much the other way. A barrier lies between the Fermi level and a band edge of bulk Si, and is negative where the Fermi level is in that band. Sb was also tried in place of Co or as an interstitial, with DFT only where the potential put that near the lowest. Sites that replace different atoms are compared at the chemical potentials that the crystals Si and CoSi₂ set.", "warnings": ["In r²SCAN the fit leaves CoSi₂ under a mean tension of 4.4 GPa, which can move a misfitting dopant's energy there by tenths of an eV from a relaxed film's.", "Some of these results are doubtful; see the notes after them."], "dopant_density_in_1e14_per_cm2": 1.59, "segregation_energy_eV": {"from the interior of Si": {"r2SCAN": -0.64, "HSE06": -0.75}, "from the interior of CoSi₂": {"r2SCAN": -0.97, "HSE06": -0.84}}, "electron_barrier_shift_eV": {"r2SCAN": -0.12, "HSE06": -0.16}, "lowest_site_at_the_interface": {"relaxed_in": "r2SCAN", "place": "the first atomic layer of Si", "sort": "in place of Si", "height_over_the_boundary_A": -1.1, "neighbours": "1 Co at 2.52 Å and 3 Si at 2.56 to 2.62 Å", "replaces_atom": 90}, "partition_energy_eV": {"inside CoSi₂ less inside Si": {"r2SCAN": 0.33, "HSE06": 0.08}}, "barriers_eV": {"r2SCAN": {"clean": {"for electrons": 0.33, "for holes": 0.45}, "doped": {"for electrons": 0.21, "for holes": 0.57}}, "HSE06": {"clean": {"for electrons": 0.45, "for holes": 0.7}, "doped": {"for electrons": 0.29, "for holes": 0.86}}}, "at_a_lower_density_in_r2SCAN": {"dopant_density_in_1e14_per_cm2": 0.8, "segregation_energy_eV": {"from the interior of Si": -0.59, "from the interior of CoSi₂": -0.94}, "electron_barrier_shift_eV": -0.07, "neighbours_at_the_interface": "1 Co at 2.52 Å and 3 Si at 2.55 to 2.62 Å"}, "sites": [{"relaxed_in": "r2SCAN", "place": "the interior of Si", "sort": "in place of Si", "height_over_the_boundary_A": -16.4, "neighbours": "4 Si at 2.56 to 2.57 Å", "replaces_atom": 45, "counts_as_the_interface": false, "energy_eV": {"r2SCAN": 0.64, "HSE06": 0.75}, "raises_the_upper_ends_levels_against_the_lowers_by_eV": {"r2SCAN": 0.4}}, {"relaxed_in": "r2SCAN", "place": "the fifth atomic layer of Si", "sort": "in place of Si", "height_over_the_boundary_A": -8.7, "neighbours": "4 Si at 2.56 to 2.57 Å", "replaces_atom": 54, "counts_as_the_interface": false, "energy_eV": {"r2SCAN": 0.56}, "raises_the_upper_ends_levels_against_the_lowers_by_eV": {"r2SCAN": 0.32}}, {"relaxed_in": "r2SCAN", "place": "the third atomic layer of Si", "sort": "in place of Si", "height_over_the_boundary_A": -4.8, "neighbours": "4 Si at 2.56 to 2.59 Å", "replaces_atom": 86, "counts_as_the_interface": true, "energy_eV": {"r2SCAN": 0.37, "HSE06": 0.43}, "electron_barrier_shift_eV": {"r2SCAN": -0.32, "HSE06": -0.44}}, {"relaxed_in": "r2SCAN", "place": "the second atomic layer of Si", "sort": "in place of Si", "height_over_the_boundary_A": -3.0, "neighbours": "4 Si at 2.55 to 2.56 Å", "replaces_atom": 88, "counts_as_the_interface": true, "energy_eV": {"r2SCAN": 0.32}, "electron_barrier_shift_eV": {"r2SCAN": -0.28}}, {"relaxed_in": "r2SCAN", "place": "the second atomic layer of Si", "sort": "in place of Si", "height_over_the_boundary_A": -2.9, "neighbours": "4 Si at 2.56 to 2.58 Å", "replaces_atom": 87, "counts_as_the_interface": true, "energy_eV": {"r2SCAN": 0.24}, "electron_barrier_shift_eV": {"r2SCAN": -0.3}}, {"relaxed_in": "r2SCAN", "place": "the first atomic layer of Si", "sort": "in place of Si", "height_over_the_boundary_A": -1.1, "neighbours": "5 Si at 2.54 to 2.98 Å", "replaces_atom": 89, "counts_as_the_interface": true, "energy_eV": {"r2SCAN": 0.13, "HSE06": 0.15}, "electron_barrier_shift_eV": {"r2SCAN": -0.15, "HSE06": -0.2}}, {"relaxed_in": "r2SCAN", "place": "the first atomic layer of Si", "sort": "in place of Si", "height_over_the_boundary_A": -1.1, "neighbours": "1 Co at 2.52 Å and 3 Si at 2.56 to 2.62 Å", "replaces_atom": 90, "counts_as_the_interface": true, "energy_eV": {"r2SCAN": 0.0, "HSE06": 0.0}, "electron_barrier_shift_eV": {"r2SCAN": -0.12, "HSE06": -0.16}}, {"relaxed_in": "r2SCAN", "place": "the interior of CoSi₂", "sort": "in place of Si", "height_over_the_boundary_A": 8.3, "neighbours": "4 Co at 2.41 to 2.43 Å and 6 Si at 2.76 to 2.85 Å", "replaces_atom": 134, "counts_as_the_interface": false, "energy_eV": {"r2SCAN": 0.97, "HSE06": 0.84}}], "change_in_an_electrons_potential_energy": {"about": "In r²SCAN, with the dopant on that lowest site: the median over the other atoms in slices of 4 Å, against the deep atoms of Si.", "height_over_the_boundary_A": [-30, -26, -21, -17, -13, -10, -6, -2, 2, 6, 10, 15], "eV": [0.0, 0.0, 0.0, 0.0, 0.0, -0.01, 0.0, 0.0, 0.13, 0.12, 0.12, 0.12]}, "structures": {"about": "Cartesian positions in Å, both relaxed in r²SCAN. The doped one has the lowest site at the interface, and began from PET-MAD's relaxed structure. Atoms count from 1.", "cell": [[3.8496, 5.4442, 0.0], [-7.6993, 5.4442, 0.0], [0.0, 0.0, 59.6673]], "boundary_z": 37.56, "held_atoms": [1, 2, 3, 4, 13, 14, 15, 16, 25, 26, 27, 28, 37, 38, 39, 40, 41, 42, 142, 143, 144, 145, 146, 147, 160, 161, 162, 163, 164, 165, 178, 179, 180, 181, 182, 183], "clean": ["Si -1.931 8.171 7.786", "Si -3.855 4.066 7.786", "Si -3.855 5.439 9.695", "Si -1.931 6.798 9.695", "Si -1.931 8.159 11.618", "Si -3.856 4.076 11.617", "Si -3.856 5.435 13.541", "Si -1.931 6.797 13.541", "Si -1.932 8.156 15.465", "Si -3.856 4.073 15.465", "Si -3.857 5.433 17.390", "Si -1.932 6.794 17.390", "Si 1.919 2.726 7.786", "Si -3.856 9.510 7.786", "Si 3.844 5.439 9.695", "Si -5.780 6.798 9.695", "Si 1.919 2.715 11.618", "Si -3.856 9.520 11.617", "Si 3.843 5.435 13.541", "Si -5.781 6.797 13.541", "Si 1.918 2.712 15.465", "Si -3.856 9.518 15.465", "Si 3.842 5.433 17.390", "Si -5.782 6.794 17.390", "Si -1.930 2.726 7.786", "Si -0.006 4.066 7.786", "Si -0.006 5.439 9.695", "Si 1.919 6.798 9.695", "Si -1.931 2.715 11.617", "Si -0.006 4.075 11.617", "Si -0.007 5.435 13.541", "Si 1.918 6.797 13.540", "Si -1.932 2.712 15.465", "Si -0.007 4.073 15.465", "Si -0.007 5.433 17.390", "Si 1.918 6.794 17.390", "H -1.930 7.303 6.570", "H -3.856 4.933 6.570", "H -5.779 7.303 6.570", "H -3.856 10.378 6.570", "H -1.930 1.859 6.569", "H -0.006 4.934 6.570", "Si -1.933 8.154 19.315", "Si -3.857 4.071 19.314", "Si -3.858 5.431 21.239", "Si -1.933 6.792 21.240", "Si -1.933 8.152 23.165", "Si -3.858 4.069 23.162", "Si -3.859 5.429 25.087", "Si -1.934 6.790 25.090", "Si -1.934 8.149 27.016", "Si -3.859 4.066 27.010", "Si -3.859 5.426 28.933", "Si -1.934 6.787 28.943", "Si -1.935 8.147 30.871", "Si -3.859 4.063 30.853", "Si 1.917 2.710 19.315", "Si -3.857 9.515 19.314", "Si 3.841 5.431 21.239", "Si -5.782 6.792 21.240", "Si 1.916 2.708 23.165", "Si -3.858 9.513 23.162", "Si 3.841 5.429 25.087", "Si -5.783 6.790 25.090", "Si 1.915 2.705 27.016", "Si -3.859 9.511 27.010", "Si 3.840 5.426 28.933", "Si -5.784 6.787 28.943", "Si 1.915 2.703 30.871", "Si -3.859 9.507 30.853", "Si -1.933 2.710 19.315", "Si -0.008 4.071 19.314", "Si -0.008 5.431 21.239", "Si 1.917 6.792 21.240", "Si -1.933 2.708 23.165", "Si -0.008 4.069 23.162", "Si -0.009 5.429 25.087", "Si 1.916 6.790 25.090", "Si -1.934 2.705 27.016", "Si -0.009 4.066 27.010", "Si -0.010 5.426 28.933", "Si 1.915 6.787 28.943", "Si -1.935 2.703 30.871", "Si -0.010 4.063 30.853", "Si -3.861 5.427 32.769", "Si -1.935 6.786 32.802", "Si -1.937 8.145 34.738", "Si -3.861 4.051 34.671", "Si -3.864 5.401 36.583", "Si -1.937 6.866 36.732", "Si -3.852 9.702 38.624", "Co -1.927 8.334 38.517", "Si -3.853 7.217 38.647", "Co -3.852 5.763 40.330", "Si -5.778 4.417 40.329", "Si -5.775 7.059 40.430", "Co -1.929 8.495 42.187", "Si -3.858 7.157 42.209", "Si -3.851 9.812 42.200", "Si 3.839 5.427 32.769", "Si -5.785 6.786 32.802", "Si 1.913 2.701 34.737", "Si -3.861 9.495 34.671", "Si -3.865 10.845 36.583", "Si -5.787 6.866 36.732", "Si -0.002 4.258 38.624", "Co 1.922 2.890 38.517", "Si -0.003 1.773 38.647", "Co -0.002 0.319 40.330", "Si 1.921 4.417 40.329", "Si -1.925 1.615 40.430", "Co 1.920 3.050 42.187", "Si -0.008 1.713 42.209", "Si -0.002 4.367 42.200", "Si -0.011 5.427 32.769", "Si 1.914 6.786 32.802", "Si -1.937 2.701 34.737", "Si -0.012 4.051 34.671", "Si -0.015 5.401 36.582", "Si -1.938 1.421 36.732", "Si -3.852 4.258 38.624", "Co -1.927 2.890 38.517", "Si -0.003 7.217 38.647", "Co -0.002 5.763 40.330", "Si -1.928 4.417 40.329", "Si -1.926 7.059 40.430", "Co -1.929 3.050 42.187", "Si -0.008 7.157 42.209", "Si -3.851 4.367 42.200", "Co -0.007 5.763 44.041", "Si -1.934 4.454 44.033", "Si -1.929 7.079 44.030", "Co -1.931 3.039 45.856", "Si -0.009 7.176 45.861", "Si -3.854 4.348 45.863", "Co -0.009 5.762 47.708", "Si -1.936 4.451 47.682", "Si -1.931 7.069 47.681", "Co -1.935 3.035 49.510", "Si -0.013 7.189 49.512", "Si -3.857 4.328 49.501", "Co -0.012 5.755 51.332", "Si -1.937 4.436 51.332", "Si -1.937 7.074 51.332", "Co -1.938 3.033 53.167", "Si -0.013 7.158 53.167", "Si -3.863 4.352 53.167", "Co -0.007 0.319 44.040", "Si 1.915 4.454 44.033", "Si -1.929 1.635 44.030", "Co 1.919 3.039 45.857", "Si -0.008 1.732 45.861", "Si -0.005 4.348 45.863", "Co -0.009 0.318 47.708", "Si 1.913 4.451 47.682", "Si -1.931 1.625 47.681", "Co 1.914 3.035 49.510", "Si -0.013 1.745 49.512", "Si -0.007 4.328 49.501", "Co -0.012 0.311 51.332", "Si 1.913 4.436 51.332", "Si -1.937 1.630 51.332", "Co 1.912 3.033 53.167", "Si -0.013 1.714 53.167", "Si -0.013 4.352 53.167", "Co -3.856 5.763 44.041", "Si -5.784 4.454 44.033", "Si -5.779 7.079 44.030", "Co -1.931 8.483 45.856", "Si -3.858 7.176 45.861", "Si -3.855 9.793 45.863", "Co -3.858 5.762 47.708", "Si -5.786 4.451 47.682", "Si -5.780 7.069 47.681", "Co -1.935 8.480 49.510", "Si -3.863 7.190 49.512", "Si -3.857 9.772 49.501", "Co -3.862 5.755 51.332", "Si -5.787 4.436 51.332", "Si -5.787 7.074 51.332", "Co -1.938 8.477 53.167", "Si -3.863 7.158 53.167", "Si -3.863 9.796 53.167"], "doped": ["Si -1.931 8.171 7.644", "Si -3.855 4.066 7.644", "Si -3.855 5.439 9.552", "Si -1.931 6.798 9.553", "Si -1.931 8.162 11.474", "Si -3.856 4.079 11.475", "Si -3.857 5.442 13.397", "Si -1.932 6.803 13.398", "Si -1.933 8.166 15.321", "Si -3.857 4.083 15.322", "Si -3.858 5.446 17.246", "Si -1.933 6.808 17.246", "Si 1.919 2.726 7.644", "Si -3.855 9.510 7.644", "Si 3.844 5.439 9.553", "Si -5.780 6.798 9.553", "Si 1.918 2.718 11.474", "Si -3.856 9.523 11.476", "Si 3.842 5.442 13.398", "Si -5.781 6.803 13.399", "Si 1.917 2.722 15.322", "Si -3.857 9.528 15.323", "Si 3.841 5.446 17.247", "Si -5.782 6.808 17.248", "Si -1.930 2.726 7.644", "Si -0.006 4.066 7.644", "Si -0.006 5.439 9.553", "Si 1.919 6.798 9.552", "Si -1.931 2.718 11.474", "Si -0.006 4.079 11.476", "Si -0.007 5.442 13.398", "Si 1.918 6.804 13.399", "Si -1.933 2.722 15.322", "Si -0.007 4.084 15.323", "Si -0.008 5.446 17.247", "Si 1.917 6.808 17.248", "H -1.930 7.303 6.427", "H -3.856 4.933 6.427", "H -5.779 7.303 6.428", "H -3.856 10.378 6.428", "H -1.930 1.859 6.427", "H -0.006 4.934 6.427", "Si -1.934 8.171 19.168", "Si -3.858 4.088 19.171", "Si -3.859 5.451 21.094", "Si -1.934 6.812 21.092", "Si -1.934 8.176 23.014", "Si -3.859 4.092 23.019", "Si -3.859 5.456 24.942", "Si -1.934 6.816 24.936", "Si -1.935 8.181 26.854", "Si -3.860 4.097 26.866", "Si -3.861 5.462 28.787", "Si -1.935 6.819 28.771", "Si -1.935 8.188 30.682", "Si -3.858 4.099 30.707", "Si 1.916 2.726 19.172", "Si -3.858 9.532 19.172", "Si 3.840 5.451 21.096", "Si -5.784 6.812 21.098", "Si 1.915 2.730 23.023", "Si -3.859 9.537 23.022", "Si 3.839 5.455 24.946", "Si -5.784 6.816 24.950", "Si 1.914 2.735 26.876", "Si -3.861 9.541 26.871", "Si 3.838 5.459 28.796", "Si -5.786 6.822 28.805", "Si 1.914 2.736 30.737", "Si -3.865 9.547 30.722", "Si -1.933 2.727 19.173", "Si -0.008 4.088 19.173", "Si -0.009 5.451 21.097", "Si 1.916 6.813 21.099", "Si -1.934 2.731 23.024", "Si -0.009 4.092 23.024", "Si -0.009 5.455 24.948", "Si 1.915 6.818 24.952", "Si -1.935 2.736 26.879", "Si -0.009 4.097 26.876", "Si -0.008 5.459 28.801", "Si 1.916 6.823 28.809", "Si -1.935 2.743 30.738", "Si -0.007 4.103 30.732", "Si -3.859 5.466 32.624", "Si -1.933 6.808 32.582", "Si -1.956 8.283 34.390", "Si -3.848 4.099 34.538", "Si -4.069 5.326 36.520", "Sb -1.937 6.855 36.516", "Si -3.853 9.739 38.565", "Co -1.933 8.342 38.556", "Si -3.890 7.263 38.726", "Co -3.861 5.753 40.328", "Si -5.787 4.408 40.326", "Si -5.790 7.066 40.429", "Co -1.935 8.495 42.204", "Si -3.863 7.158 42.210", "Si -3.854 9.811 42.195", "Si 3.824 5.480 32.637", "Si -5.782 6.817 32.668", "Si 1.925 2.703 34.616", "Si -3.900 9.578 34.558", "Si -3.863 10.899 36.514", "Si -5.816 6.938 36.667", "Si -0.012 4.275 38.603", "Co 1.912 2.906 38.495", "Si -0.007 1.784 38.652", "Co -0.005 0.314 40.317", "Si 1.920 4.412 40.315", "Si -1.920 1.615 40.439", "Co 1.917 3.053 42.188", "Si -0.010 1.713 42.207", "Si -0.003 4.363 42.207", "Si 0.002 5.461 32.661", "Si 1.910 6.846 32.681", "Si -1.930 2.729 34.646", "Si 0.013 4.066 34.567", "Si 0.196 5.328 36.529", "Si -1.905 1.502 36.681", "Si -3.854 4.277 38.596", "Co -1.927 2.903 38.520", "Si 0.021 7.255 38.733", "Co -0.006 5.752 40.339", "Si -1.933 4.415 40.331", "Si -1.932 7.054 40.450", "Co -1.931 3.052 42.196", "Si -0.010 7.158 42.216", "Si -3.858 4.362 42.203", "Co -0.008 5.763 44.042", "Si -1.937 4.454 44.039", "Si -1.933 7.071 44.033", "Co -1.934 3.038 45.859", "Si -0.010 7.177 45.862", "Si -3.857 4.350 45.862", "Co -0.011 5.762 47.705", "Si -1.937 4.453 47.682", "Si -1.933 7.068 47.682", "Co -1.936 3.036 49.507", "Si -0.015 7.187 49.512", "Si -3.858 4.329 49.501", "Co -0.012 5.755 51.332", "Si -1.937 4.436 51.332", "Si -1.937 7.074 51.332", "Co -1.938 3.033 53.167", "Si -0.013 7.158 53.167", "Si -3.863 4.352 53.167", "Co -0.010 0.321 44.035", "Si 1.913 4.452 44.035", "Si -1.932 1.632 44.032", "Co 1.917 3.037 45.858", "Si -0.011 1.731 45.860", "Si -0.007 4.347 45.862", "Co -0.009 0.317 47.705", "Si 1.912 4.453 47.681", "Si -1.932 1.621 47.683", "Co 1.913 3.037 49.507", "Si -0.015 1.744 49.512", "Si -0.008 4.330 49.500", "Co -0.012 0.311 51.332", "Si 1.913 4.436 51.332", "Si -1.937 1.630 51.332", "Co 1.912 3.033 53.167", "Si -0.013 1.714 53.167", "Si -0.013 4.352 53.167", "Co -3.860 5.764 44.038", "Si -5.789 4.460 44.038", "Si -5.782 7.080 44.028", "Co -1.933 8.483 45.855", "Si -3.860 7.175 45.861", "Si -3.858 9.794 45.860", "Co -3.860 5.761 47.706", "Si -5.786 4.451 47.681", "Si -5.782 7.065 47.683", "Co -1.937 8.480 49.508", "Si -3.865 7.188 49.512", "Si -3.858 9.773 49.500", "Co -3.862 5.755 51.332", "Si -5.787 4.436 51.332", "Si -5.787 7.074 51.332", "Co -1.938 8.477 53.167", "Si -3.863 7.158 53.167", "Si -3.863 9.796 53.167"]}, "notes_on_the_results": {"warnings": ["On some of the other sites r²SCAN's Fermi level reaches a band edge, which limits their shifts."]}, "run_times": ["r²SCAN relaxation in our DFT code, 23 runs (183 to 366 atoms): 172 to 643 s each on 16 vCPUs (AMD EPYC).", "search of the dopant's sites with the learned potential PET-MAD (183 atoms): 534 s on 16 vCPUs (AMD EPYC).", "r²SCAN single point in our DFT code, 27 runs (2 to 183 atoms): 3 to 1,384 s each on 16 vCPUs (AMD EPYC).", "HSE06 single point in our DFT code, 12 runs (183 atoms): 296 to 642 s each on 32 vCPUs (AMD EPYC).", "r²SCAN relaxation in our DFT code, 3 runs (366 atoms): 289 to 384 s each on 32 vCPUs (AMD EPYC).", "r²SCAN single point in our DFT code, 4 runs (366 atoms): 238 to 559 s each on 32 vCPUs (AMD EPYC).", "r²SCAN band edges of a bulk crystal in our DFT code, 2 runs (2 atoms): 5 s each on 16 vCPUs (AMD EPYC).", "HSE06 band edges of a bulk crystal in our DFT code (2 atoms): 7 s on 16 vCPUs (AMD EPYC)."]}